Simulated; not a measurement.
{"film": "amorphous In–Ga–Zn oxide (In:Ga:Zn = 1:3:6)", "defect": "an added water molecule", "series": "Water molecules in amorphous In–Ga–Zn oxide (In:Ga:Zn = 1:3:6), from site to site", "method": "Plane-wave PAW DFT in our DFT code, at the one k-point (¼, ¼, ¼) and at the film's own fixed lattice. r²SCAN found the structures, with the middle of a smooth cutoff at 330 eV in the searches and then at 540 eV. HSE06, DD-PBE0 and HISS are single points at those structures, at 510 eV. DD-PBE0 has 1/ε∞ = 0.288 of exact exchange, by the film's calculated ε∞, and HISS is a double range-separated hybrid. An even number of electrons was relaxed without spin, and then tested for a lower magnetic state in r²SCAN, but not in the hybrids. \"HSE06, relaxed\" is no single point, but has each structure converged again in HSE06. At each charge DFT relaxed starting structures about the site. Where a first round of those gave a form of the wanted sort, with an even number of electrons, a learned potential proposed more. The lowest form of that sort was taken, which needn't be the lowest in the cell. Where hops were searched, it then settled, step by step, into any lower minimum that it reaches with its charge kept, either over less than 0.2 eV or, if that minimum is no hop away, by a way no higher than its lowest hop. The film wasn't annealed about it. Only the neutral molecule was searched, whole or split into two hydroxyls. For those, each H in turn was also tried on every O within 6 Å of the chosen one, so they needn't be neighbours. The first starts lay within about 3.5 Å of the chosen O, and were followed wherever they relaxed to. No dispersion correction was added, which would lower a molecule's energy in the film. Its turning and rattling are treated as harmonic vibrations, which is crude in a wide void. A formation energy counts from the free molecule at rest. The edges are from a 2×2×2 mesh through Γ. Electrons that spread over more than a quarter of the atoms are the band's, and give no value. Atoms' charges and spins, lengths and harmonic wavenumbers are r²SCAN's, the last with all but the defect's own atoms held. A free energy adds the ideal gases, those atoms' modes and an O₂'s spin states, less the chosen O's three modes for each O of the film that those atoms include or replace, and no other change in the film's vibrations or edges. To see whether the glass itself had relaxed, each of r²SCAN's forms was undone and relaxed, which can miss a gain. A form one hop away wasn't, and may include one. It's the end of a hop that was recorded, and others may end lower. In, Ga and Zn count as bonded to O, F or N within 2.65, 2.35 and 2.5 Å, and to Cl within 0.35 more. Two anions are bonded within 2.1 Å, or 2.3 with Cl. A metal's count of O leaves out an added O₂. Its bond to O is broken or made if it passes that length by 0.15 Å on both sides. Coordinates are in Å from the middle of the defect's anions, or from the O that has most of a lone hole, as are a form's distances to the chosen site and to other forms. The film's change leaves out any atom that is added or taken out, with its bonds.", "film's_making": "The film is modelled by 8 cubic, periodic and stoichiometric cells of 154 atoms, with no surface and no hydrogen of their own. A learned potential cooled each from a melt, at 10 K/ps from 1,900 to 700 K, at no pressure. r²SCAN relaxed the cells to zero pressure, though a cube keeps a shear stress of about 1 GPa, and aged them: it put a vacancy (neutral, and +2) or a proton at each O, or a hydride beside each metal atom, relaxed, undid that and relaxed again, and kept any form that was over 0.04 eV lower with no O–O or metal–metal bond. A wider search can still find lower ones. A sputtered or ALD film isn't made so, and its structure may differ.", "known_errors": "At 30 sites of ten such defects in three compositions, r²SCAN's search was repeated with up to twice the starts and other random shakes. Of their 55 forms, 51 kept their energy within 0.05 eV. The other four differed by 0.3 to 0.5 eV (20 to 35% of r²SCAN's mean gap), two each way, so a search can miss a lower form. In cells four times as large, relaxed again in r²SCAN at the lower cutoff and with no new search, 55 formation energies moved by 0.13 eV, and 39 levels by 0.12 (root mean squares; both about 9% of that gap). Those of charged added O, of two holes and of two trapped electrons moved by up to 0.5. At the same structures, 16 r²SCAN levels differed in VASP by 0.04 eV, and 47 formation energies by 0.08 (root mean squares; 3 and 6% of that gap).", "lab_check": "No energy or level of this defect in an amorphous film was compared with a measurement, so those and their trends with composition are unchecked. In crystals, the enthalpies of making Zn(OH)₂, GaOOH and In(OH)₃ from their metals' oxides and water vapour were compared with measured ones, at 298 K and with r²SCAN's harmonic modes. HSE06's were 20% off (0.14 eV for each H₂O; a root mean square), within our bar of 0.2 eV, DD-PBE0's 19%, HISS's 18% and r²SCAN's 6%. HSE06's changes between metals were off by 97% of the measured changes (0.2 eV), which misses our bar of 50%, mostly as it binds GaOOH's water too weakly. The other hybrids' were about as far off, and r²SCAN's by 25%.", "cell": {"atoms": "In7 Ga21 Zn42 O84", "side_Å": 12.53, "film's_density_g/cm³": 5.44}, "site": "cell 1, site 87, an O that was chosen beside its cell's widest void", "cell's_gap_eV": {"r²SCAN": 1.19, "HSE06": 2.36, "DD-PBE0": 3.43, "HISS": 3.23, "HSE06, relaxed": 2.4}, "charges": [{"charge": "0", "starting_structures": "165", "it_is": "two hydroxyls", "its_anions": [{"atom": "O", "its_metals_(and_how_many_O_each_has)": "Ga at 1.86 Å (5 O), Ga at 1.90 Å (5 O)", "Bader_charge_e": -1.31}, {"atom": "O", "its_metals_(and_how_many_O_each_has)": "Zn at 1.97 Å (5 O), Zn at 2.04 Å (4 O), Zn at 2.07 Å (4 O)", "Bader_charge_e": -1.24}], "hydrogen": [{"nearest_O_Å": 1.005, "next_O_Å": 1.67, "between_those_O_Å": 2.66, "nearest_O's_metals": "Ga at 1.86 Å (5 O), Ga at 1.90 Å (5 O)", "other_H_Å": 6.727, "Bader_charge_e": 0.64}, {"nearest_O_Å": 0.969, "next_O_Å": 2.38, "between_those_O_Å": 3.33, "nearest_O's_metals": "Zn at 1.97 Å (5 O), Zn at 2.04 Å (4 O), Zn at 2.07 Å (4 O)", "other_H_Å": 6.727, "Bader_charge_e": 0.57}], "from_the_chosen_site_Å": 2.63, "film's_change": {"furthest_move": "Zn by 0.87 Å", "move_over_0.5_Å": "1 Zn, 1 Ga, 3 O and 1 In", "bonds_broken": "1 In–O, 1 Ga–O and 1 Zn–O", "bonds_made": "1 Ga–O and 1 Zn–O"}, "atoms_within_3.5_Å_xyz": "O 0.21 0.52 0.09; Ga 0.88 -1.09 -0.46; Zn -1.10 0.07 1.52; Ga -0.59 1.48 -1.28; O -0.70 -2.25 0.20; O -2.58 -0.22 0.34; O -1.12 0.23 -2.49; O 2.72 -0.26 -0.74; O 1.77 -2.16 0.88; O 1.05 -2.07 -2.03; O -1.05 2.07 2.03; O -0.23 -0.85 3.02; O 0.86 2.48 -1.80; Zn 2.92 1.09 0.68; Zn 1.68 -1.13 2.60; H -1.68 2.55 1.47", "its_own_atoms'_wavenumbers_cm⁻¹": [3664, 2934, 1284, 886, 846, 746, 623, 450, 428, 384, 273, 205], "formation_energy_eV": {"r²SCAN": -1.89, "HSE06": -1.54, "DD-PBE0": -1.55, "HISS": -1.53, "HSE06, relaxed": -1.54}, "to_add_for_a_free_energy_eV": {"against": "0.01 bar of H₂O"}, "lowest_form_of_the_other_sort": {"it_is": "a whole molecule", "its_anions": [{"atom": "O", "its_metals_(and_how_many_O_each_has)": "Ga at 2.21 Å (5 O)", "Bader_charge_e": -1.31}], "hydrogen": [{"nearest_O_Å": 0.986, "next_O_Å": 1.9, "between_those_O_Å": 2.76, "nearest_O's_metals": "Ga at 2.21 Å (5 O)", "other_H_Å": 1.664, "Bader_charge_e": 0.64}, {"nearest_O_Å": 1.014, "next_O_Å": 1.53, "between_those_O_Å": 2.54, "nearest_O's_metals": "Ga at 2.21 Å (5 O)", "other_H_Å": 1.664, "Bader_charge_e": 0.64}], "from_the_chosen_site_Å": 2.59, "film's_change": {"furthest_move": "O by 0.17 Å"}, "its_own_atoms'_wavenumbers_cm⁻¹": [3352, 2727, 1544, 1095, 812, 718, 315, 268, 202], "formation_energy_eV": {"r²SCAN": -0.78, "HSE06": -0.44, "DD-PBE0": -0.47, "HISS": -0.52, "HSE06, relaxed": -0.44}, "to_add_for_a_free_energy_eV": {"against": "0.01 bar of H₂O", "100 °C": 0.83}}}], "two_hydroxyls_over_the_whole_molecule_eV": {"r²SCAN": -1.11, "HSE06": -1.1, "DD-PBE0": -1.09, "HISS": -1.01, "HSE06, relaxed": -1.1}, "note_on_the_runs": "A run of rough relaxations has up to four, with the time of all and the steps of the longest.", "run_times": ["rough r²SCAN relaxations of a search, in our DFT code, 45 runs (154 to 157 atoms): 80 to 3,162 s each on 4 vCPUs (AMD EPYC, Intel Xeon).", "relaxations with a learned potential, and not DFT (157 atoms): 5 s on one shared H100.", "r²SCAN relaxation and single point, in our DFT code, 2 runs (157 atoms): 222 to 300 s each on 8 vCPUs (Intel Xeon).", "single points in HSE06, DD-PBE0, HISS, with the search for lower states, in our DFT code, 2 runs (157 atoms): 38 to 42 s each on one H100.", "HSE06 relaxation and single point, in our DFT code, 2 runs (157 atoms): 26 to 43 s each on one H100.", "r²SCAN force constants by finite differences, in our DFT code, 3 runs (154 to 157 atoms): 397 to 1,176 s each on 8 vCPUs (Intel Xeon).", "the molecule H₂O in each method, with its modes, in our DFT code (3 atoms): 207 s on 8 vCPUs (AMD EPYC 9755).", "rough r²SCAN relaxations of a search, in our DFT code (154 atoms): 11 s on one H200.", "r²SCAN relaxation and single point, in our DFT code (154 atoms): 17 s on one H200.", "single points in HSE06, DD-PBE0, HISS, with the search for lower states, in our DFT code (154 atoms): 40 s on one H200.", "HSE06 relaxation and single point, in our DFT code (154 atoms): 32 s on one H200.", "single points in r²SCAN, HSE06, DD-PBE0, HISS, with the search for lower states, in our DFT code (154 atoms): 99 s on one H200.", "single points in HSE06, with the search for lower states, in our DFT code (154 atoms): 35 s on one H200."]}